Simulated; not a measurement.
{"step": "(Cp)* → cyclo[CCHCHCHCH]* + H*", "covered_by": "Si*, 18 in the cell, or 15.6 a nm²", "abbreviations": {"Cp": "cyclopentadienyl, C5H5"}, "face": "NiSi₂(111)", "about": "Part of a network of reactions for the thermal atomic layer deposition of NiSi2 on itself. The slab was cut from the crystal at rev-vdW-DF2's lattice (a = 5.437 Å), and is 10.9 Å thick, with its lowest 50% of atoms held and Si outermost. In rev-vdW-DF2 it had the lowest surface energy of 18 endings of 9 low-index faces that aren't polar, each in its smallest cell, at chemical potentials midway between those of the film's equilibria with its two neighbouring solids. In rev-vdW-DF2's tests of this slab with Cl, CO and an adatom, a finer k-mesh than the energies' moved an energy of adsorption by up to 0.02 eV (2.5%), a wider cell (where the site was the same) by 0.009 eV (1.1%), and more held layers by 0.01 eV (1.2%), where the percentages are of those energies' mean size.", "method": "Plane-wave PAW DFT in our DFT code. rev-vdW-DF2 made the structures and vibrations, from starts that learned potentials proposed, and r²SCAN+rVV10, optB88-vdW and RPBE are single points on those structures. optB88-vdW is close kin to rev-vdW-DF2, so their agreement shows little. RPBE has no dispersion, so it binds large fragments too weakly, to the slab and to each other. A star marks what is adsorbed. Energies are electronic, with no zero-point energy unless they say so. PET-MAD ran with D3 dispersion. The slab is Ni36Si72, with its lowest 54 atoms held, in a cell of 1.15 nm² by 32.5 Å, with a dipole correction. Its k-mesh is 2×2 shifted for structures and 3×3 shifted for energies, which are extrapolated from a Gaussian smearing of 0.2 eV. Each energy had a search for lower electronic states. rev-vdW-DF2's also tested for a magnet, and the other methods have spin only where it found one. In a bond or a structure the slab's atoms are marked (s) and the layer's (l), and z is from the slab's highest atom under the layer alone. Atoms count as bonded within 1.22 times the sum of their covalent radii plus 0.1 Å, and hollows of different stacking aren't told apart. Wavenumbers are with the slab held still, so by the reduced mass the stretch of a bond to one of its atoms is too low, by up to about half where that atom is much the lighter. The layer is held still too, so the stretch of a heavy atom's bond to one of its light atoms can be several times too low. The layer serves as the surface. Its atoms stay near their places in the lowest arrangement found in which all touch the slab, and none of the slab's moves by over about 1.8 Å. Each energy is taken against that layer alone. Whatever the equation names is added to the whole layer. Whether such a layer would form, or last at a process's temperature, isn't tested here. Each reactant and product is at its lowest found, in a cell of its own with the whole layer.", "the_layer_alone_in_rev-vdW-DF2": {"copies_by_their_bonds": {"Si to 1 Ni and 3 Si": 9, "Si to 1 Si": 9}, "contacts_of_bonding_length_between_copies": {"Si–Si": 27}}, "search": "The learned potential PET-MAD began 18 scans and 40 guesses with the bonds half made, and refined the lowest. DFT tried 2 of its lowest paths, and a lower one may exist. Moves between sites are taken to be faster than the step.", "known_errors": ["Against 15 barriers of small molecules on Ru, Rh, Ir and NiAl, derived from measurements (three are those of functionals that match molecular beams, one of them RPBE), the mean absolute error was 0.41 eV (46% of the mean size) in rev-vdW-DF2, 0.50 (55%) in r²SCAN+rVV10, 0.35 (39%) in optB88-vdW and 0.16 (18%) in RPBE. On average rev-vdW-DF2 put the 7 from the gas 0.56 eV (77%) too low, the 5 splittings on the surface 0.29 eV (31%) too low and the 3 recombinations 0.28 eV (22%) too high. In rev-vdW-DF2, 29 differences between them of over 0.2 eV (0.87 on average) were 58% off, and 86% had the right sign. So rev-vdW-DF2 missed our pass mark (0.2 eV and 25%, with differences under 50% off and 85% right in sign). RPBE met it. Trends between faces are barely tested. No measured case had a halogen, a precursor or a large ligand, or was on Mo or a silicide.", "That check is of clean faces. Among spectators only two values were checked, water's binding among O on Ru and CO's barrier to burning among O on Rh (with 0.44 of a layer, against the measured 0.5), and the mean absolute error was 0.18 eV (20% of the mean size) in rev-vdW-DF2, 0.33 (37%) in r²SCAN+rVV10, 0.18 (21%) in optB88-vdW and 0.27 (30%) in RPBE. These are too few for a pass.", "A lower arrangement may exist. A fragment that is no step's reactant has seldom had such a start.", "Of 161 random states and tops on covered faces, a search twice as long from another seed found one lower by over 0.1 eV for 29 (18%), by 1.12 eV at most, and only a higher one for 25. It found one for 1 of the 2 that had none.", "In 14 random cases with no spin in the narrower cells, VASP's r²SCAN+rVV10 gave the saddles' heights over their two ends within 0.008 eV of this program's on average (1.0% of their mean size), and 0.04 eV at worst."], "outcome": "The top is a saddle that was converged on DFT's forces, with a negative curvature along its mode. DFT relaxations from its two sides gave the structures before and after it. Those could stop at 0.05 eV/Å, so either may be a shelf and no true minimum.", "top_above_the_reactants_eV": {"covered": {"rev-vdW-DF2": 2.06, "r²SCAN+rVV10": 2.31, "optB88-vdW": 2.14, "RPBE": 2.07, "range": "0.25 eV, 12% of their mean size (0.25 eV without RPBE)"}, "clean": {"rev-vdW-DF2": 1.33, "r²SCAN+rVV10": 1.25, "optB88-vdW": 1.44, "RPBE": 1.5}}, "top_above_the_products_eV": {"covered": {"r²SCAN+rVV10": 2.06, "optB88-vdW": 2.02}, "clean": {"rev-vdW-DF2": 1.25, "r²SCAN+rVV10": 1.33, "optB88-vdW": 1.31, "RPBE": 1.25}}, "reaction_energy_eV": {"covered": {"rev-vdW-DF2": 0.29, "r²SCAN+rVV10": 0.25, "optB88-vdW": 0.12, "RPBE": 0.29, "range": "0.17 eV, 72% of their mean size (0.17 eV without RPBE)", "signs": "agree"}, "clean": {"rev-vdW-DF2": 0.08, "r²SCAN+rVV10": -0.07, "optB88-vdW": 0.13, "RPBE": 0.25}}, "rise_of_the_top_from_the_clean_face_eV": {"rev-vdW-DF2": 0.41, "r²SCAN+rVV10": 0.7, "optB88-vdW": 0.18, "RPBE": 0.21, "range": "0.52 eV, 139% of their mean size (0.52 eV without RPBE)", "signs": "agree"}, "rates": {"about": "By transition-state theory, at kT/h over the highest in free energy of the top and the two sides, with no tunnelling, diffusion or count of equivalent paths. Where two fragments meet, a constant is per site, and is to be multiplied by both coverages. The adsorbate's atoms vibrate harmonically on a rigid slab, with imaginary modes and those under 50 cm⁻¹ raised to that, which understates the entropy of what is loosely bound. They leave out the layer's own vibrations and the entropy of its arrangements.", "°C": [200, 300, 400], "forward": {"rev-vdW-DF2_zero_point_change_to_the_top_eV": -0.2, "rev-vdW-DF2_prefactor_over_the_top_at_300_°C_per_s": "9.3e+12", "log10_rate_constant_per_s": {"rev-vdW-DF2": [-6.9, -3.4, -0.9], "r²SCAN+rVV10": [-9.5, -5.5, -2.7], "optB88-vdW": [-7.8, -4.1, -1.5], "RPBE": [-7.0, -3.4, -0.9], "range": [2.6, 2.1, 1.8], "range_without_RPBE": [2.6, 2.1, 1.8]}}, "backward": {"rev-vdW-DF2_zero_point_change_to_the_top_eV": -0.09, "rev-vdW-DF2_prefactor_over_the_top_at_300_°C_per_s": "3.7e+13", "log10_rate_constant_per_s": {"rev-vdW-DF2": [-4.5, -1.2, 1.0], "r²SCAN+rVV10": [-7.5, -3.7, -1.1], "optB88-vdW": [-7.1, -3.4, -0.8], "RPBE": [-4.5, -1.3, 1.0], "range": [3.0, 2.5, 2.1], "range_without_RPBE": [3.0, 2.5, 2.1]}}}, "in_rev-vdW-DF2": {"apart": {"(Cp)*": "C to 1 Si", "cyclo[CCHCHCHCH]*": "C to 1 Si (×2)", "H*": "H to 1 Si"}, "along_the_path": {"before": {"eV_against_the_top_on_the_structures_mesh": -1.17, "parting_C5–H6_Å": 1.1, "bonded": "C to 1 Si"}, "top": {"eV_against_the_top_on_the_structures_mesh": 0.0, "parting_C5–H6_Å": 1.67, "bonded": "C to 1 Si; H to 1 Si"}, "after": {"eV_against_the_top_on_the_structures_mesh": -0.6, "parting_C5–H6_Å": 3.02, "bonded": "C to 1 Si; H to 1 Si"}}, "at_the_top": {"bonds_to_the_slab_Å": {"C5–Si(l)": [1.84], "H6–Si(l)": [1.67]}, "own_bonds_Å": {"C1–C3": 1.38, "C3–C5": 1.46, "C5–C7": 1.46, "C1–C9": 1.44, "C7–C9": 1.38}, "bader_charge_e": -1.18, "bader_charges_e": {"C1": -0.04, "C3": -0.06, "C5": -0.82, "C7": -0.07, "C9": -0.04}, "work_function_eV": {"the_layer_alone": 4.77, "with_it": 4.84}, "wavenumbers_cm-1": "959i 51 57 91 198 211 287 554 597 656 691 720 796 839 843 875 989 1033 1059 1099 1139 1179 1258 1356 1391 1480 3104 3113 3125 3135", "structure_Å": "C1 0.00 0.00 6.61; H2 -0.09 -0.62 7.50; C3 0.03 -0.46 5.31; H4 -0.04 -1.49 4.99; C5 0.20 0.69 4.43; H6 1.84 0.55 4.14; C7 0.22 1.87 5.30; H8 0.33 2.90 4.97; C9 0.12 1.44 6.61; H10 0.13 2.07 7.49; Si(l) -0.30 0.77 2.66; Si(l) 3.10 0.64 3.04"}}, "doubts": ["Some of these results are doubtful; see the notes after them."], "notes_on_the_results": {"doubts": ["(Cp)* moves an atom of the slab or the layer by 1.37 Å, so it doesn't simply lie on the face as that was cut.", "cyclo[CCHCHCHCH]* moves an atom of the slab or the layer by 1.44 Å, so it doesn't simply lie on the face as that was cut.", "The top moves distant atoms of the slab or the layer by up to 0.55 Å, so its energy may include a change of the face itself."]}, "run_times": ["a search for a fragment's layers with the learned potential PET-MAD (129 atoms): 3,088 s on 16 vCPUs (AMD EPYC).", "anneals by molecular dynamics, and relaxations with a learned potential, and not DFT (126 atoms): 99 s on one shared H100.", "relaxations with a learned potential, and not DFT (126 atoms): 1 s on one shared H100.", "rev-vdW-DF2 relaxation of a slab in our DFT code, 2 runs (126 atoms): 89 to 258 s each on 16 vCPUs (AMD EPYC, Intel Xeon).", "rev-vdW-DF2 single point on a slab in our DFT code, with a search for lower electronic states, 4 runs (126 to 136 atoms): 61 to 1,116 s each on 16 vCPUs (AMD EPYC, Intel Xeon).", "a search for a fragment's poses with the learned potential PET-MAD (136 atoms): 1,606 s on 16 vCPUs (AMD EPYC).", "a search for a step's saddles with the learned potential PET-MAD (136 atoms): 2,329 s on 16 vCPUs (AMD EPYC).", "rev-vdW-DF2 search for a saddle and its ends in our DFT code, with the learned potential PET-MAD choosing the steps (136 atoms): 1,869 s on 16 vCPUs (Intel Xeon).", "r²SCAN+rVV10 single point on a slab in our DFT code, with a search for lower electronic states, 2 runs (126 to 136 atoms): 257 to 266 s each on 16 vCPUs (AMD EPYC).", "optB88-vdW single point on a slab in our DFT code, with a search for lower electronic states, 2 runs (126 to 136 atoms): 85 to 178 s each on 16 vCPUs (AMD EPYC, Intel Xeon).", "RPBE single point on a slab in our DFT code, with a search for lower electronic states, 2 runs (126 to 136 atoms): 45 to 68 s each on 16 vCPUs (AMD EPYC).", "rev-vdW-DF2 force constants of an adsorbate by finite differences in our DFT code, 2 runs (136 atoms): 792 to 1,185 s each on 16 vCPUs (AMD EPYC)."]}